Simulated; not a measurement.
{"formula": "Ag2U3S8", "space_group": "C2/m", "property": "effective masses", "method": {"name": "r²SCAN+rVV10 without spin–orbit coupling or phonons, as the bare bands' conductivity masses, averaged over each edge's carriers at 300 K", "program": "The DFT code and BoltzTraP2 26.3.1", "known_error": "We have no test on magnets or on f bands, whose masses depend strongly on the functional."}, "notes": ["A carrier's mass is the harmonic mean over directions.", "The distance to the next band is the least at one k-point, among the states within 0.1 eV of the edge.", "A density-of-states mass is that of one band with both spins which would hold as many carriers.", "The moments are held in their order, which a real crystal may have lost at 300 K. Another order, even of nearly the same energy, can halve or double a heavy mass.", "Values are capped at 50 mₑ. A heavier mass is only rough, and the interpolation's noise can make it far too light.", "In reality an actinide's 5f bands are much changed by spin–orbit coupling and by correlation, which are left out, so the figures for any edge that is made of them are only a rough guide.", "Coordinates of k are in the reciprocal axes of the conventional cell.", "The remaining notes are on the crystal's structure and ground state.", "A partly filled 5f shell has several states in r²SCAN, and a calculation can end in one that is up to 0.1 eV per atom above the lowest, with another gap and another ranking of the magnetic orders.", "The ground state's moments on uranium are the spins alone, without the orbital moments that spin–orbit coupling brings. The real moments on uranium, and their order, may be quite different, or they may vanish.", "r²SCAN puts the filled 5f levels of uranium too high and the empty ones too low, so the real gap may be much wider than r²SCAN's.", "The ground state's two gaps alone don't show whether spin–orbit coupling has inverted the bands.", "r²SCAN+rVV10 can choose the wrong magnetic order, or give one to a crystal that really has none."], "caution": "Some of these results are doubtful; see the notes after them.", "structure": {"cell": {"a": 11.765, "b": 7.893, "c": 6.903, "beta": 96.2}, "sites": [["Ag", "4i", 0.2885, 0, 0.9446], ["U", "2a", 0, 0, 0], ["U", "4h", 0, 0.2562, 0.5], ["S", "4i", 0.1174, 0, 0.3485], ["S", "4i", 0.3795, 0, 0.6209], ["S", "8j", 0.1205, 0.2367, 0.8508]], "relaxed_in": "r²SCAN+rVV10", "starting_structure": "a calculated one from the Alexandria database"}, "values": {"electron_mass_mₑ": 0.72, "electron_masses_by_direction_mₑ": {"along b": 0.26, "at 3° from the normal to the ab plane": 5.1, "at 3° from a": 10}, "electron_density_of_states_mass_mₑ": 1.6, "effective_density_of_conduction_states_at_300_K_per_cm3": 4.9e+19, "conduction_bottom_at": "zone-boundary point k = (0.5, 0.5, −0.5)", "distance_to_the_next_conduction_band_of_its_spin_eV": 0.33, "distance_to_the_conduction_bottom_of_the_other_spin_eV": 0.22, "hole_mass_mₑ": 1.7, "hole_masses_by_direction_mₑ": {"along b": 0.58, "at 2° from the normal to the ab plane": 14, "at 2° from a": "over 50"}, "hole_density_of_states_mass_mₑ": 3.8, "effective_density_of_valence_states_at_300_K_per_cm3": 1.9e+20, "valence_top_at": "zone-boundary point k = (0.5, 0.5, 0)", "distance_to_the_next_valence_band_of_its_spin_eV": 0.38, "distance_to_the_valence_top_of_the_other_spin_eV": 0.41}, "ground_state": {"method": "r²SCAN+rVV10", "program": "dft", "energy_above_hull_meV_per_atom": 75, "magnetic_order": "ferrimagnetic"}, "notes_on_the_results": {"notes": ["Holes, whose edge lies at the zone-boundary point k = (0.5, 0.5, 0): 0.58 mₑ along b, 13.5 at 2° from the normal to the ab plane and 140 at 2° from a, with a harmonic mean of 1.67. Their density-of-states mass, that of one band with both spins which would hold as many carriers as all their valleys do, is 3.82 mₑ. At the edge's own wavevector, the next band of its spin lies 0.53 eV lower. Among the states within 0.1 eV of the edge, that vertical distance falls to about 0.38 eV. The other spin's edge lies about 0.41 eV lower.", "The gap of these bands, 0.10 eV, is well under HSE06's, 0.34, so a light band's mass is probably too light."]}, "run_times": {"this_property": ["r²SCAN+rVV10 single point with band energies, 6 runs (13 atoms, 144 k-points, spin-polarised): from 27 s (bands at 55 k-points) to 88 s (bands at 320 k-points) on 16 vCPUs, summing to 5.2 min.", "BoltzTraP2, band interpolation and Boltzmann transport (13 atoms, 9 bands, 790 irreducible k-points): 27 s on 4 vCPUs (AMD EPYC).", "Together these used 85 vCPU-minutes."]}}